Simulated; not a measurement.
{"material": "amorphous SiO₂/largely crystalline HfO₂ with an oxide layer of Nd", "family": "dipole layers between amorphous silica and largely crystalline hafnia", "design": {"dopant": "Nd", "codopant": null, "share": 50}, "added_cations_1e14_per_cm2": {"Nd": 7.26}, "method": "Learned potentials made this structure. NEP89 quenched the two films, and PET-MAD relaxed them, and then, with every mass set to 25 u, melted the middle of the stack at 5000 K, held it at 3200 K for 4.5 ps, cooled it to 1400 K in 9 ps and then to 100 K, and relaxed it. r²SCAN in our DFT code at 500 eV (PAW, Γ point, dipole correction) then relaxed it for up to 12 steps, towards 0.12 eV/Å. Atoms tagged 0 stayed where the potentials put them, and those tagged 2 moved as one body. The undoped stacks' and crystalline oxides' values were calculated beforehand in our DFT code, with the same PAW files. A threshold shift is the vacuum step of a blank, which is the same stack with a layer of HfO₂, less this stack's. The learned potential is poor for open 4f shells, so it melted La in place of Nd, and only the DFT relaxation tells the two apart. There Nd is trivalent, with its 4f electrons held in the core, so their levels are left out of the gap.", "check_against_measurements": "This method missed its check: for six elements, differences between mean shifts were 0.32 V off, where 0.25 was allowed and predicting no change gives 0.44. That supports a large change's direction, and not its size. The other quantities are unchecked. No measured shift was compared for Nd.", "limits": "There is no silicon channel, gate metal or fixed charge, and the layer was put at the interface by hand. The potentials have no explicit long-range electrostatics. PET-MAD's energies favour large dipoles more than r²SCAN's do, so it probably exaggerates differences between layers. The slab's free faces can set its gap. The melt's height is fixed by an assumed volume for each oxide, which the added thickness mostly repeats.", "note": "This is one small glass. Its step scatters from glass to glass by 0.6 to 1.2 V, depending on the layer, so only the mean of many is a prediction. A state's shares are as our DFT code divides it among the atoms, and another division would give other shares.", "caution": "Some of these results are doubtful; see the notes after them.", "zero_of_the_shifts": "The blank only adds HfO₂ to HfO₂, which should shift nothing, yet its vacuum step lies 0.26 ± 0.05 V from that of the stack with no layer, for an unknown cause. So the zero of these shifts is unsure by about that much, and those from the blank were mostly more negative than the measured ones.", "threshold_shift_of_all_cells_V": {"mean": -0.508, "standard_error": 0.069, "cells": 127, "mean_from_the_stack_with_no_layer": -0.242}, "r2SCAN": {"vacuum_step_hafnia_less_silica_eV": -1.367, "slab_gap_eV": 4.076, "highest_filled_state_shares": {"O": 0.94, "Si": 0.0, "Hf": 0.02, "Nd": 0.04}, "lowest_empty_state_shares": {"O": 0.47, "Si": 0.01, "Hf": 0.15, "Nd": 0.37}, "threshold_shift_V": -0.474, "largest_force_left_eV_per_angstrom": 0.059, "dopants": {"Nd": {"effective_coordination_number": 5.37, "oxygen_bond_angstrom": 2.366, "share_of_its_oxygens_on_Si": 0.52, "share_of_its_oxygens_on_Hf": 0.45}}, "Si_O_Si_bridges": 42, "oxygens_on_one_Si": 12, "O_O_bonds": 0}, "structure_from_the_learned_potentials": {"cell_angstrom": [10.5, 10.5, 30.0], "elements": "O Si O Si O O Si Si O Si O Si O O O O Si O O O O Si Si O O O Si O O O O O Si O O O O Si O O O O Si O O Si Si Si O O O Si O O Si O O O O O O Si Si O O O O O Si Si Si Si O Hf O O Hf O O O Hf Hf O O O Hf O Hf O Hf O O Hf O O O O Hf O O O O O Hf Hf O O Hf Hf O O Hf Hf O Hf O O Hf O O O O O O O O Hf O Hf O Hf O O O O O O Hf O O O Hf Hf Hf O Nd Nd Nd O O O Nd O Nd O O Nd Nd O O Nd O O O", "tags": "00111000011111000101011110011001010101110110101111110011011000000000001111222222211212111121222212111111212122222222212111122221112212121111211111111111111111111111", "positions_angstrom": [[10.264, 2.8, 5.69], [2.263, 7.018, 7.234], [2.178, 2.342, 13.705], [8.753, 0.635, 11.719], [4.205, 7.201, 11.12], [3.798, 2.827, 8.479], [10.419, 5.594, 7.73], [8.931, 3.667, 6.199], [3.517, 6.931, 6.231], [4.978, 7.358, 12.537], [5.662, 2.245, 9.98], [4.273, 3.189, 9.964], [7.746, 4.557, 12.028], [0.89, 9.026, 17.013], [2.628, 7.058, 8.815], [5.298, 7.05, 8.055], [6.586, 6.3, 8.647], [10.238, 0.636, 10.888], [7.691, 7.498, 8.712], [8.845, 6.767, 10.954], [1.378, 5.684, 7.051], [4.279, 10.295, 12.367], [2.085, 9.117, 15.892], [8.934, 2.88, 10.182], [2.713, 10.224, 12.299], [4.754, 1.205, 6.538], [3.985, 2.627, 6.875], [7.487, 0.502, 10.679], [4.61, 1.198, 13.197], [5.816, 10.239, 8.509], [1.142, 0.468, 6.32], [1.935, 5.938, 11.098], [9.658, 3.0, 8.76], [4.98, 10.346, 10.92], [2.437, 2.69, 6.326], [2.073, 5.344, 14.081], [10.167, 6.987, 8.506], [7.427, 6.015, 11.42], [4.306, 3.833, 13.448], [8.996, 10.111, 12.914], [7.506, 3.908, 5.412], [0.79, 8.761, 11.281], [6.017, 0.616, 9.953], [3.308, 9.922, 7.63], [10.258, 4.315, 12.214], [5.055, 7.336, 6.468], [0.242, 9.745, 10.134], [9.056, 7.586, 9.504], [6.538, 5.7, 10.123], [8.776, 2.129, 12.526], [9.296, 9.134, 9.698], [3.675, 5.071, 14.291], [1.452, 8.335, 6.726], [1.031, 9.946, 8.727], [3.196, 6.243, 10.18], [3.441, 2.648, 11.264], [5.306, 8.948, 6.244], [4.069, 4.832, 9.945], [4.408, 6.452, 13.767], [5.923, 6.235, 5.602], [10.247, 4.506, 8.912], [1.723, 9.815, 7.305], [6.281, 4.722, 6.174], [6.855, 5.044, 7.663], [4.933, 3.802, 6.246], [8.547, 2.899, 7.582], [9.44, 5.187, 6.509], [0.447, 2.175, 8.175], [0.943, 2.064, 6.605], [4.836, 10.209, 7.203], [3.585, 2.476, 12.89], [8.971, 3.523, 11.68], [2.462, 5.36, 18.889], [0.618, 9.225, 19.052], [0.641, 6.381, 24.524], [0.636, 8.822, 24.586], [9.39, 2.434, 24.163], [2.386, 6.43, 22.565], [4.136, 6.379, 24.522], [2.387, 1.182, 22.581], [2.386, 7.676, 24.154], [4.195, 4.03, 19.357], [2.528, 0.122, 15.521], [9.387, 9.155, 22.772], [7.487, 9.957, 17.039], [5.889, 2.434, 24.163], [4.066, 0.005, 20.933], [5.89, 1.434, 20.453], [4.17, 7.802, 20.721], [2.353, 6.686, 20.467], [5.884, 6.434, 22.565], [7.598, 7.84, 20.556], [0.64, 5.017, 23.047], [2.387, 3.9, 22.766], [7.638, 8.822, 24.587], [0.638, 3.579, 24.582], [7.654, 0.029, 20.811], [9.387, 7.678, 24.156], [7.656, 2.534, 20.581], [6.821, 7.121, 15.749], [5.728, 0.085, 18.987], [7.648, 5.297, 20.861], [5.804, 2.822, 18.87], [9.329, 6.713, 20.416], [4.138, 10.269, 23.063], [0.655, 0.016, 20.838], [9.39, 6.43, 22.568], [0.646, 4.021, 19.138], [7.639, 10.27, 23.066], [5.889, 3.905, 22.768], [7.639, 1.137, 24.54], [2.388, 2.432, 24.164], [0.638, 10.269, 23.064], [9.391, 3.9, 22.764], [7.641, 5.016, 23.045], [0.641, 1.135, 24.54], [4.136, 8.821, 24.584], [9.434, 1.409, 20.459], [4.139, 1.135, 24.539], [9.463, 2.752, 18.844], [4.122, 5.284, 20.923], [5.874, 5.316, 18.952], [0.702, 2.558, 20.608], [5.889, 9.159, 22.776], [7.641, 3.579, 24.578], [5.888, 1.186, 22.581], [5.887, 7.677, 24.154], [10.193, 5.9, 15.179], [7.561, 9.355, 19.025], [9.413, 5.338, 18.908], [4.137, 5.016, 23.047], [2.387, 9.155, 22.773], [3.408, 8.276, 16.391], [9.388, 1.181, 22.583], [0.676, 5.279, 20.845], [7.636, 6.382, 24.518], [2.533, 2.814, 18.81], [2.397, 1.392, 20.441], [0.924, 4.057, 17.046], [1.432, 8.436, 14.54], [4.137, 3.578, 24.58], [7.572, 3.987, 19.108], [4.098, 9.25, 19.309], [5.918, 6.711, 20.415], [4.933, 8.926, 13.115], [1.909, 6.195, 16.556], [0.233, 3.797, 14.398], [8.741, 1.511, 16.895], [9.433, 0.146, 18.837], [2.405, 8.061, 18.949], [2.437, 0.116, 18.834], [8.551, 6.191, 16.686], [4.134, 2.562, 20.763], [0.846, 0.049, 13.417], [0.091, 1.706, 15.61], [5.806, 8.12, 18.708], [2.309, 2.12, 16.513], [0.656, 6.843, 12.591], [3.692, 4.769, 15.895], [0.566, 7.806, 20.574], [5.727, 8.826, 15.833], [6.562, 6.968, 12.386], [9.294, 8.05, 18.706], [7.885, 3.872, 17.089]]}, "structure_after_r2SCAN": {"cell_angstrom": [10.5, 10.5, 30.0], "elements": "O Si O Si O O Si Si O Si O Si O O O O Si O O O O Si Si O O O Si O O O O O Si O O O O Si O O O O Si O O Si Si Si O O O Si O O Si O O O O O O Si Si O O O O O Si Si Si Si O Hf O O Hf O O O Hf Hf O O O Hf O Hf O Hf O O Hf O O O O Hf O O O O O Hf Hf O O Hf Hf O O Hf Hf O Hf O O Hf O O O O O O O O Hf O Hf O Hf O O O O O O Hf O O O Hf Hf Hf O Nd Nd Nd O O O Nd O Nd O O Nd Nd O O Nd O O O", "tags": "00111000011111000101011110011001010101110110101111110011011000000000001111222222211212111121222212111111212122222222212111122221112212121111211111111111111111111111", "positions_angstrom": [[10.264, 2.8, 5.69], [2.263, 7.018, 7.234], [2.277, 2.135, 13.642], [8.751, 0.631, 11.732], [4.196, 7.18, 10.965], [3.798, 2.827, 8.479], [10.419, 5.594, 7.73], [8.931, 3.667, 6.199], [3.517, 6.931, 6.231], [4.931, 7.283, 12.377], [5.676, 2.198, 9.985], [4.313, 3.168, 9.946], [7.76, 4.585, 12.051], [0.791, 8.602, 16.338], [2.628, 7.058, 8.815], [5.298, 7.05, 8.055], [6.586, 6.3, 8.647], [10.272, 0.574, 10.951], [7.691, 7.498, 8.712], [8.864, 6.769, 10.939], [1.378, 5.684, 7.051], [4.247, 10.195, 12.221], [2.149, 8.719, 15.437], [8.863, 2.841, 10.135], [2.711, 10.25, 11.924], [4.754, 1.205, 6.538], [3.985, 2.627, 6.875], [7.548, 0.516, 10.639], [4.649, 1.044, 13.086], [5.816, 10.239, 8.509], [1.142, 0.468, 6.32], [1.985, 5.727, 10.963], [9.658, 3.0, 8.76], [5.132, 10.194, 10.89], [2.437, 2.69, 6.326], [2.138, 5.013, 13.835], [10.167, 6.987, 8.506], [7.443, 6.028, 11.396], [4.446, 3.642, 13.434], [8.92, 10.126, 12.948], [7.506, 3.908, 5.412], [0.689, 8.634, 11.239], [6.066, 0.584, 9.939], [3.308, 9.922, 7.63], [10.282, 4.241, 11.98], [5.055, 7.336, 6.468], [0.232, 9.699, 10.113], [9.058, 7.602, 9.49], [6.589, 5.651, 10.099], [8.769, 2.15, 12.506], [9.275, 9.161, 9.638], [3.747, 4.916, 14.152], [1.452, 8.335, 6.726], [1.031, 9.946, 8.727], [3.219, 6.16, 10.095], [3.457, 2.641, 11.229], [5.306, 8.948, 6.244], [4.178, 4.808, 9.883], [4.39, 6.313, 13.556], [5.923, 6.235, 5.602], [10.247, 4.506, 8.912], [1.723, 9.815, 7.305], [6.281, 4.722, 6.174], [6.855, 5.044, 7.663], [4.933, 3.802, 6.246], [8.547, 2.899, 7.582], [9.44, 5.187, 6.509], [0.447, 2.175, 8.175], [0.943, 2.064, 6.605], [4.836, 10.209, 7.203], [3.674, 2.343, 12.82], [8.918, 3.516, 11.604], [2.204, 4.956, 18.217], [0.349, 8.766, 18.365], [0.431, 5.895, 23.755], [0.426, 8.337, 23.816], [9.18, 1.949, 23.394], [2.177, 5.944, 21.796], [3.926, 5.894, 23.753], [2.178, 0.696, 21.812], [2.177, 7.19, 23.385], [4.005, 3.632, 18.566], [2.561, -0.322, 14.93], [9.177, 8.669, 22.003], [7.339, 9.571, 16.349], [5.68, 1.949, 23.394], [3.835, -0.464, 20.135], [5.649, 0.963, 19.672], [3.985, 7.337, 19.878], [2.128, 6.263, 19.758], [5.674, 5.948, 21.796], [7.406, 7.374, 19.833], [0.43, 4.531, 22.278], [2.178, 3.414, 21.997], [7.429, 8.337, 23.818], [0.428, 3.093, 23.813], [7.45, -0.444, 20.058], [9.178, 7.192, 23.387], [7.44, 2.048, 19.797], [6.817, 6.615, 15.135], [5.51, -0.377, 18.206], [7.445, 4.81, 20.109], [5.583, 2.365, 18.098], [9.11, 6.229, 19.683], [3.928, 9.783, 22.294], [0.463, -0.454, 20.076], [9.181, 5.944, 21.799], [0.422, 3.565, 18.448], [7.429, 9.785, 22.297], [5.68, 3.419, 21.999], [7.429, 0.651, 23.771], [2.178, 1.946, 23.394], [0.428, 9.783, 22.295], [9.182, 3.415, 21.995], [7.431, 4.531, 22.276], [0.431, 0.65, 23.771], [3.926, 8.335, 23.815], [9.232, 0.953, 19.703], [3.929, 0.649, 23.77], [9.286, 2.274, 18.09], [3.942, 4.83, 20.155], [5.718, 4.865, 18.193], [0.48, 2.09, 19.907], [5.679, 8.673, 22.007], [7.432, 3.094, 23.809], [5.679, 0.7, 21.812], [5.677, 7.191, 23.385], [10.198, 5.622, 14.606], [7.397, 8.899, 18.311], [9.193, 4.866, 18.164], [3.928, 4.53, 22.278], [2.177, 8.669, 22.004], [3.449, 8.103, 16.217], [9.179, 0.696, 21.813], [0.433, 4.819, 20.119], [7.426, 5.896, 23.749], [2.295, 2.443, 18.174], [2.217, 0.952, 19.704], [0.75, 3.674, 16.369], [1.675, 7.932, 14.081], [3.927, 3.092, 23.81], [7.358, 3.491, 18.345], [3.891, 8.764, 18.433], [5.729, 6.253, 19.647], [4.783, 8.808, 13.024], [1.695, 5.874, 16.074], [0.34, 3.406, 14.03], [8.556, 1.048, 16.116], [9.236, -0.306, 18.087], [2.104, 7.652, 18.301], [2.236, -0.222, 18.01], [8.438, 5.563, 15.971], [3.949, 2.127, 19.99], [0.872, -0.33, 13.161], [0.056, 1.213, 15.08], [5.681, 7.668, 17.934], [2.084, 1.511, 16.085], [0.616, 6.519, 12.432], [3.748, 4.826, 15.765], [0.307, 7.347, 19.899], [5.687, 8.326, 15.388], [6.542, 7.032, 12.265], [9.106, 7.58, 17.964], [7.729, 3.315, 16.324]]}, "notes_on_the_results": {"known_limit": "Where our DFT code holds a lanthanide's 4f shell in the core, it uses pslibrary's PAW files with an added f projector. That projector was set by agreement with VASP, so a repeat in VASP isn't wholly independent. "}, "run_times": ["melt and quench of 2 cells with the learned potential PET-MAD, 64 runs (164 atoms): 2,869 to 5,592 s each on 4 vCPUs (AMD EPYC, Intel Xeon).", "r²SCAN relaxation in our DFT code, 127 runs (164 atoms): 146 to 1,504 s each on 16 vCPUs (AMD EPYC, Intel Xeon).", "HSE06 single point in our DFT code, 4 runs (164 atoms): 504 to 680 s each on 16 vCPUs (AMD EPYC, Intel Xeon)."]}